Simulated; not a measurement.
{"formula": "Ca3Ag2Zn", "space_group": "P4/mmm", "property": "electric field gradients and quadrupole couplings", "method": {"name": "r²SCAN", "program": "dft", "known_error": "In our tests on 74 crystals, 83 quadrupole couplings of various elements lay typically 10% from the measured ones, and within 25% four times in five, though small ones can be far off."}, "notes": ["The gradients are for atoms at rest. Vzz is the tensor's principal value of largest size. A coupling is the size of eQVzz/h, for the isotope's tabulated quadrupole moment Q (Stone, IAEA, INDC(NDS)-0833, 2021). A site's number counts its element's sites in the structure's order."], "caution": "Some of these results are doubtful; see the notes after them.", "values": {"sites": {"Ca1": {"Vzz_1e21_V_per_m2": null}, "Ca2": {"Vzz_1e21_V_per_m2": null}, "Ag": {"Vzz_1e21_V_per_m2": -1.98, "asymmetry": 0.0}, "Zn": {"Vzz_1e21_V_per_m2": 0.74, "asymmetry": 0.0, "Vzz_axis": "along c", "isotope": "67Zn", "quadrupole_coupling_size_MHz": 2.18, "highest_NQR_line_MHz": 0.654}}}, "structure": {"cell": {"a": 3.669, "c": 11.05}, "sites": [["Ca", "1a", 0, 0, 0], ["Ca", "2g", 0, 0, 0.3366], ["Ag", "2h", 0.5, 0.5, 0.1681], ["Zn", "1d", 0.5, 0.5, 0.5]], "relaxed_in": "r²SCAN", "starting_structure": "a calculated one from the Alexandria database"}, "ground_state": {"method": "r²SCAN", "program": "dft", "energy_above_hull_meV_per_atom": 37, "magnetic_order": "none"}, "notes_on_the_results": {"notes": ["In 10²¹ V/m², Vzz comes out as +0.03 (asymmetry 0.00) at Ca1 and +0.03 (asymmetry 0.00) at Ca2. That isn't given as a value, since it changes much with the k-points.", "At Zn, a coarser mesh of k-points changes the gradient by 15%.", "At Ag, a coarser mesh of k-points may change the gradient by up to a quarter, or by 0.04 × 10²¹ V/m² where it is small."]}, "run_times": {"this_property": ["r²SCAN single point with electric field gradients (6 atoms, 2,560 k-points): 9 s on 16 vCPUs (AMD EPYC).", "r²SCAN single point with electric field gradients (6 atoms, 1,152 k-points): 22 s on 4 vCPUs (AMD EPYC).", "Together these used 3.9 vCPU-minutes."]}}